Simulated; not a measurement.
{"material": "amorphous Si₀.₆Mg₀.₄O₁.₁₆N₀.₂₉ on monolayer MoS₂", "family": "amorphous insulators on monolayer channels", "design": {"channel": "MoS2", "host": "Si", "guest": "Mg", "share": 0.4, "nitrogen": 0.2}, "what": "one periodic stack of amorphous Si₀.₆Mg₀.₄O₁.₁₆N₀.₂₉ and monolayer MoS₂, with two interfaces", "formula": "Mg22Mo12H8N16O68S24Si33", "method": "A stack is periodic, with one perfect trigonal prismatic sheet of 12 formula units between the two faces of a film of the insulator. The film was melted and quenched alone by the learned potential PET-MAD, with every mass set to 25 u, and four hydrogens on each face, which extra anions balance (two H₂O in an oxide). Restraints kept it within 21 Å, the anions apart, and each hydrogen on an anion near its face. That potential, with D3's dispersion, laid the sheet on the film and set the stack's height. Then r²SCAN+rVV10 relaxed its atoms for up to about eight steps at Γ, and r²SCAN at one other k-point lined up the sheet and the film's middle by the potentials at their atoms. The insulator's edges are medians over 6 cells of the glass alone, which PET-MAD quenched and r²SCAN relaxed. They are from PBE0 with 1/ε∞ of exact exchange, in one snapshot of PET-MAD's zero-point and 300 K vibrations. The sheet is cut from the 2H crystal, as r²SCAN+rVV10 relaxes that. Its edges are the free sheet's in HSE06, each moved as spin–orbit coupling moves r²SCAN's. The code is our DFT code, but for the crystal, the spin–orbit shifts and the glass's ε∞, which are VASP's.", "check_against_measurements": {"summary": "This method failed its check, against 20 barriers for holes by photoemission on MoS₂ and WS₂ of one or more layers. A change of insulator was 1.31 eV off (root mean square), where 0.5 was allowed and predicting no change gives 1.28. The values were 1.0 eV off, and the worst, one each of TiO₂ and ZnO, 2.5 eV. Three changes of channel on silica were 0.95 eV off, against 0.57. Six conduction edges by internal photoemission were from 0.4 eV too low to 1.4 eV too high. These figures are from before hydrogen was tethered to the anions in the melt. The channel's gap, which the barrier for electrons subtracts, is unchecked, as are the density, the permittivity and the bonds.", "properties": {}}, "caveats": ["The barriers rest on the dipoles of the film's faces, which the potential and the assumed amount of hydrogen set, and the standard errors leave that out. The potential feels no long-range field, and nothing keeps a film unpolarised. So a stack's barriers are for the film's middle, between faces whose own can differ by 2 eV. An insulator that is grown on a sheet may meet it quite differently, and its screening of the sheet's gap isn't included.", "A stack has a gap if r²SCAN gives it over 0.3 eV at its one k-point. The others are averaged in, and the mean is unsound if they are the majority.", "By our own rule, a cell is partly crystallised if its cations' strongest Bragg peak is over half a perfect crystal's. Glassy ones have 0.15 to 0.4 of it, and some lie between.", "The hybrid's gaps of these glasses can miss those of real films by about 2 eV either way. Silica's is 9.9 eV against a measured 8.9 (Afanas'ev and Stesmans, 2000).", "The quick quench leaves defects in some films, such as molecules of water, or silicon with under four anions."], "against_photoemission": "This very pair wasn't compared. In the check's SiO₂ on monolayer MoS₂, the insulator's conduction edge over the channel's valence edge is 1.41 eV above one group's measured value. In the check's SiO₂ on multilayer MoS₂, the insulator's conduction edge over the channel's valence edge is 0.97 eV above one group's measured value. Nitrogen moves the valence edge, and this design may miss by another amount.", "this_stack": {"electron_barrier_ev": 3.384, "hole_barrier_ev": 0.985, "r2scan_gap_at_one_k_point_ev": 0.643}, "mean_of_all_stacks": {"electron_barrier_ev": 2.401, "hole_barrier_ev": 1.954, "percent_with_a_gap": 93.75}, "partly_crystallised": false, "strongest_bragg_peak_of_the_cations": 0.184, "closest_pair_across_without_hydrogen": {"atoms": "S–O", "angstrom": 2.84}, "hydrogens_on_no_anion": 0, "oxygens_with_two_or_more_hydrogens": 0, "silicons_with_under_four_anions": 1, "quench_ps": 15.0, "structure_from_learned_potential": {"lattice_angstrom": [[11.0, 0.0, 0.0], [-5.5, 9.526, 0.0], [0.0, 0.0, 27.35]], "sites_fractional": [["Mo", 0.1585, 0.6487, 0.0546], ["S", 0.8254, 0.3156, 0.9968], ["S", 0.8252, 0.3167, 0.1103], ["Mo", 0.326, 0.9824, 0.0541], ["S", 0.9931, 0.6486, 0.997], ["S", 0.9903, 0.648, 0.1106], ["Mo", 0.1603, 0.1482, 0.053], ["S", 0.8248, 0.8144, 0.9969], ["S", 0.8263, 0.8166, 0.1106], ["Mo", 0.3254, 0.4822, 0.0553], ["S", 0.9928, 0.149, 0.9963], ["S", 0.9935, 0.1463, 0.1086], ["Mo", 0.4926, 0.8152, 0.0547], ["S", 0.1608, 0.4843, 0.9983], ["S", 0.1575, 0.4817, 0.1118], ["Mo", 0.4927, 0.3157, 0.054], ["S", 0.1602, 0.9814, 0.9966], ["S", 0.1589, 0.9825, 0.1105], ["Mo", 0.6585, 0.6489, 0.0543], ["S", 0.3271, 0.3177, 0.9972], ["S", 0.3255, 0.3139, 0.111], ["Mo", 0.8255, 0.9813, 0.0531], ["S", 0.4899, 0.6474, 0.9987], ["S", 0.4932, 0.6496, 0.112], ["Mo", 0.6587, 0.1491, 0.0539], ["S", 0.326, 0.815, 0.9979], ["S", 0.3258, 0.8164, 0.1111], ["Mo", 0.8251, 0.4824, 0.0535], ["S", 0.4922, 0.149, 0.9972], ["S", 0.4927, 0.1494, 0.1109], ["Mo", 0.9923, 0.8151, 0.0537], ["S", 0.6583, 0.483, 0.9971], ["S", 0.6595, 0.4825, 0.1107], ["Mo", 0.9923, 0.3154, 0.0537], ["S", 0.6579, 0.9818, 0.9974], ["S", 0.6611, 0.9841, 0.1109], ["Si", 0.6445, 0.1037, 0.2812], ["O", 0.8668, 0.4734, 0.5043], ["Si", 0.1384, 0.5065, 0.8439], ["O", 0.459, 0.6915, 0.4227], ["N", 0.2695, 0.7559, 0.4057], ["Si", 0.1189, 0.6834, 0.2453], ["N", 0.5209, 0.0644, 0.8042], ["O", 0.8694, 0.5389, 0.6959], ["Mg", 0.8409, 0.9902, 0.8449], ["Mg", 0.0723, 0.7614, 0.3549], ["Si", 0.3503, 0.6765, 0.3776], ["Si", 0.7271, 0.0825, 0.4771], ["Mg", 0.4316, 0.8502, 0.4584], ["O", 0.4157, 0.424, 0.6874], ["Si", 0.5307, 0.4539, 0.5353], ["O", 0.5311, 0.5017, 0.4022], ["O", 0.9807, 0.0808, 0.3482], ["Si", 0.9924, 0.6365, 0.8064], ["Mg", 0.7309, 0.3346, 0.5606], ["O", 0.9302, 0.994, 0.4559], ["Si", 0.5485, 0.613, 0.4425], ["N", 0.6437, 0.5344, 0.5822], ["O", 0.9032, 0.7817, 0.731], ["O", 0.1697, 0.7273, 0.3017], ["O", 0.7435, 0.0081, 0.5248], ["Mg", 0.269, 0.4757, 0.659], ["O", 0.0846, 0.7897, 0.6664], ["O", 0.6376, 0.9212, 0.6087], ["O", 0.1315, 0.2636, 0.4241], ["N", 0.5033, 0.5656, 0.501], ["O", 0.1638, 0.9983, 0.7663], ["Si", 0.9312, 0.9126, 0.342], ["O", 0.3574, 0.2684, 0.7677], ["N", 0.4057, 0.1507, 0.6919], ["O", 0.4187, 0.9469, 0.6445], ["Si", 0.9215, 0.3317, 0.2404], ["O", 0.997, 0.7825, 0.8198], ["O", 0.9528, 0.8413, 0.3921], ["Si", 0.0188, 0.1628, 0.467], ["O", 0.9909, 0.2592, 0.2799], ["Mg", 0.7313, 0.9101, 0.2732], ["Si", 0.9428, 0.2377, 0.6253], ["Mg", 0.235, 0.967, 0.6552], ["Si", 0.445, 0.3093, 0.7163], ["O", 0.7051, 0.7621, 0.4333], ["O", 0.5901, 0.3613, 0.5055], ["Mg", 0.5258, 0.3365, 0.3871], ["O", 0.6144, 0.4063, 0.7288], ["N", 0.847, 0.18, 0.8675], ["O", 0.6287, 0.9805, 0.4346], ["O", 0.5915, 0.7236, 0.7008], ["O", 0.1113, 0.6673, 0.7638], ["O", 0.4582, 0.7736, 0.335], ["Si", 0.912, 0.1766, 0.3333], ["Si", 0.5987, 0.7246, 0.8403], ["O", 0.7527, 0.251, 0.2517], ["Si", 0.7729, 0.4344, 0.74], ["O", 0.7648, 0.833, 0.3307], ["N", 0.6121, 0.7429, 0.9035], ["O", 0.2508, 0.5063, 0.3665], ["Mg", 0.645, 0.8794, 0.3765], ["N", 0.5191, 0.174, 0.5906], ["O", 0.0932, 0.1973, 0.5171], ["Mg", 0.7402, 0.8641, 0.7413], ["O", 0.9214, 0.9728, 0.7826], ["Mg", 0.5038, 0.9726, 0.5732], ["N", 0.7397, 0.0722, 0.3232], ["O", 0.6881, 0.3323, 0.418], ["N", 0.5279, 0.5751, 0.8107], ["O", 0.1008, 0.4817, 0.4434], ["O", 0.2794, 0.6279, 0.8182], ["Si", 0.0141, 0.159, 0.2261], ["N", 0.7872, 0.2943, 0.7532], ["Si", 0.5058, 0.1227, 0.6506], ["O", 0.073, 0.151, 0.854], ["O", 0.8991, 0.9967, 0.2361], ["Si", 0.2746, 0.0651, 0.4606], ["Si", 0.1233, 0.6449, 0.4361], ["Si", 0.5822, 0.2511, 0.4635], ["N", 0.1592, 0.1537, 0.2216], ["Si", 0.5456, 0.9423, 0.7797], ["O", 0.1144, 0.3251, 0.625], ["Mg", 0.4402, 0.6699, 0.5502], ["Mg", 0.4998, 0.8106, 0.6616], ["Mg", 0.3701, 0.0772, 0.7678], ["O", 0.3825, 0.3191, 0.5585], ["O", 0.6095, 0.9655, 0.2395], ["O", 0.9723, 0.3157, 0.3687], ["O", 0.665, 0.1862, 0.6674], ["Mg", 0.569, 0.5888, 0.647], ["O", 0.9193, 0.0838, 0.6016], ["Si", 0.3699, 0.1632, 0.5684], ["O", 0.1109, 0.6992, 0.4904], ["O", 0.2308, 0.0875, 0.603], ["Si", 0.1221, 0.3917, 0.3998], ["O", 0.9358, 0.682, 0.5665], ["O", 0.1269, 0.4135, 0.8928], ["Si", 0.0259, 0.2654, 0.8609], ["O", 0.8864, 0.2007, 0.46], ["O", 0.8325, 0.529, 0.7905], ["Si", 0.0019, 0.8844, 0.7751], ["O", 0.6501, 0.171, 0.496], ["O", 0.9862, 0.6025, 0.4028], ["Mg", 0.7171, 0.2126, 0.82], ["O", 0.2764, 0.5666, 0.7234], ["O", 0.7967, 0.826, 0.5657], ["O", 0.8133, 0.7081, 0.6455], ["N", 0.629, 0.8654, 0.8072], ["N", 0.9858, 0.5067, 0.238], ["Si", 0.9505, 0.6404, 0.5107], ["Si", 0.7579, 0.1752, 0.7108], ["Mg", 0.4594, 0.57, 0.7432], ["N", 0.4288, 0.1696, 0.4324], ["O", 0.0723, 0.7793, 0.2173], ["Mg", 0.0658, 0.942, 0.2378], ["O", 0.0348, 0.5711, 0.8522], ["Si", 0.8724, 0.8306, 0.4441], ["Mg", 0.8799, 0.4058, 0.4371], ["O", 0.8904, 0.7278, 0.4801], ["O", 0.4156, 0.6275, 0.62], ["O", 0.8977, 0.1958, 0.6831], ["O", 0.071, 0.363, 0.8092], ["O", 0.8621, 0.2945, 0.5939], ["Si", 0.7745, 0.9583, 0.5772], ["O", 0.9625, 0.2572, 0.1963], ["Si", 0.262, 0.671, 0.7611], ["Mg", 0.1375, 0.192, 0.5823], ["Mg", 0.377, 0.8534, 0.2886], ["O", 0.4886, 0.0623, 0.2937], ["O", 0.6695, 0.0086, 0.7305], ["O", 0.3966, 0.8261, 0.7494], ["N", 0.7554, 0.7969, 0.8777], ["O", 0.3295, 0.0697, 0.518], ["Si", 0.9282, 0.7034, 0.6831], ["O", 0.0321, 0.8866, 0.3073], ["Si", 0.7971, 0.6857, 0.5859], ["Mg", 0.1636, 0.1715, 0.7907], ["O", 0.2817, 0.7213, 0.2266], ["O", 0.43, 0.8265, 0.526], ["H", 0.2533, 0.2322, 0.2106], ["H", 0.9084, 0.5182, 0.2216], ["H", 0.3005, 0.7395, 0.1919], ["H", 0.6088, 0.9805, 0.2046], ["H", 0.7959, 0.7387, 0.891], ["H", 0.8135, 0.1695, 0.9028], ["H", 0.6135, 0.829, 0.918], ["H", 0.5186, 0.4888, 0.8271]]}, "structure_after_r2scan": {"lattice_angstrom": [[11.0, 0.0, 0.0], [-5.5, 9.526, 0.0], [0.0, 0.0, 27.35]], "sites_fractional": [["Mo", 0.1345, 0.6257, 0.0543], ["S", 0.8022, 0.2929, 0.9965], ["S", 0.8016, 0.2935, 0.1106], ["Mo", 0.3021, 0.9599, 0.0537], ["S", 0.9692, 0.6264, 0.9965], ["S", 0.9671, 0.6253, 0.1109], ["Mo", 0.136, 0.1256, 0.0529], ["S", 0.8016, 0.7915, 0.9967], ["S", 0.8019, 0.7926, 0.111], ["Mo", 0.3015, 0.4595, 0.0544], ["S", 0.9688, 0.1263, 0.996], ["S", 0.9697, 0.1238, 0.1094], ["Mo", 0.4685, 0.792, 0.054], ["S", 0.1353, 0.4602, 0.9978], ["S", 0.1346, 0.4592, 0.1114], ["Mo", 0.4687, 0.293, 0.0534], ["S", 0.1353, 0.9583, 0.9962], ["S", 0.1354, 0.9601, 0.1107], ["Mo", 0.6346, 0.626, 0.0538], ["S", 0.3024, 0.2942, 0.9963], ["S", 0.3018, 0.2917, 0.1105], ["Mo", 0.8021, 0.9586, 0.0533], ["S", 0.4669, 0.6247, 0.9971], ["S", 0.4687, 0.6261, 0.1114], ["Mo", 0.635, 0.1266, 0.0538], ["S", 0.3015, 0.7919, 0.9969], ["S", 0.3021, 0.7933, 0.1107], ["Mo", 0.8018, 0.4598, 0.0534], ["S", 0.4686, 0.1262, 0.9964], ["S", 0.4687, 0.1268, 0.1109], ["Mo", 0.9688, 0.7926, 0.0539], ["S", 0.6351, 0.4603, 0.9963], ["S", 0.6351, 0.4592, 0.1106], ["Mo", 0.9686, 0.2925, 0.054], ["S", 0.6348, 0.9596, 0.9969], ["S", 0.636, 0.96, 0.1109], ["Si", 0.6478, 0.1078, 0.2814], ["O", 0.8714, 0.4775, 0.5045], ["Si", 0.1467, 0.5186, 0.8443], ["O", 0.4657, 0.6961, 0.4215], ["N", 0.2748, 0.7592, 0.4058], ["Si", 0.1225, 0.6876, 0.2459], ["N", 0.528, 0.0687, 0.8054], ["O", 0.8768, 0.546, 0.6959], ["Mg", 0.8498, 0.0006, 0.8436], ["Mg", 0.0771, 0.7677, 0.3561], ["Si", 0.3547, 0.6798, 0.3774], ["Si", 0.731, 0.0874, 0.4768], ["Mg", 0.4365, 0.8538, 0.4587], ["O", 0.4229, 0.4303, 0.6878], ["Si", 0.535, 0.4586, 0.5351], ["O", 0.5388, 0.5071, 0.4014], ["O", 0.9826, 0.0823, 0.348], ["Si", 0.0017, 0.6465, 0.8066], ["Mg", 0.736, 0.3349, 0.5596], ["O", 0.9366, 0.9987, 0.456], ["Si", 0.5534, 0.6162, 0.4422], ["N", 0.6475, 0.542, 0.5818], ["O", 0.9076, 0.7878, 0.7307], ["O", 0.1731, 0.735, 0.3019], ["O", 0.75, 0.0148, 0.5245], ["Mg", 0.2755, 0.4827, 0.6594], ["O", 0.0901, 0.7968, 0.6664], ["O", 0.6443, 0.9266, 0.6087], ["O", 0.1347, 0.2672, 0.423], ["N", 0.5057, 0.5682, 0.5003], ["O", 0.1724, 0.0026, 0.7638], ["Si", 0.9328, 0.9141, 0.3421], ["O", 0.365, 0.2745, 0.768], ["N", 0.4145, 0.1585, 0.692], ["O", 0.4255, 0.9528, 0.6454], ["Si", 0.9251, 0.3348, 0.2408], ["O", 0.0048, 0.7923, 0.8194], ["O", 0.9555, 0.8444, 0.3921], ["Si", 0.023, 0.168, 0.4666], ["O", 0.9938, 0.2593, 0.2798], ["Mg", 0.7332, 0.9121, 0.2733], ["Si", 0.9499, 0.2425, 0.6249], ["Mg", 0.2422, 0.9752, 0.6569], ["Si", 0.4535, 0.3163, 0.7167], ["O", 0.7099, 0.7671, 0.4336], ["O", 0.5948, 0.3663, 0.5054], ["Mg", 0.5305, 0.3395, 0.3855], ["O", 0.6224, 0.4136, 0.7299], ["N", 0.8556, 0.1891, 0.867], ["O", 0.6329, 0.9841, 0.4345], ["O", 0.5994, 0.73, 0.7014], ["O", 0.1212, 0.677, 0.7643], ["O", 0.4611, 0.7771, 0.3344], ["Si", 0.9143, 0.1786, 0.3339], ["Si", 0.61, 0.732, 0.8409], ["O", 0.7561, 0.2548, 0.2516], ["Si", 0.7814, 0.4418, 0.7403], ["O", 0.7665, 0.8343, 0.3305], ["N", 0.6213, 0.7516, 0.9044], ["O", 0.2542, 0.5101, 0.3655], ["Mg", 0.6469, 0.8786, 0.3775], ["N", 0.5253, 0.1781, 0.5904], ["O", 0.0996, 0.2052, 0.5164], ["Mg", 0.7491, 0.8708, 0.7408], ["O", 0.9342, 0.9844, 0.7817], ["Mg", 0.5061, 0.9743, 0.5742], ["N", 0.7428, 0.0758, 0.3229], ["O", 0.6933, 0.3379, 0.4174], ["N", 0.5389, 0.5822, 0.8113], ["O", 0.1046, 0.4856, 0.4429], ["O", 0.2895, 0.6379, 0.819], ["Si", 0.0166, 0.1624, 0.2271], ["N", 0.7956, 0.3014, 0.7528], ["Si", 0.5131, 0.1288, 0.6507], ["O", 0.0842, 0.1649, 0.853], ["O", 0.9004, 0.9994, 0.2351], ["Si", 0.2793, 0.068, 0.4603], ["Si", 0.1281, 0.6495, 0.4361], ["Si", 0.5865, 0.2577, 0.4629], ["N", 0.162, 0.1572, 0.2228], ["Si", 0.5548, 0.9489, 0.7799], ["O", 0.1217, 0.3302, 0.625], ["Mg", 0.4498, 0.6759, 0.551], ["Mg", 0.5077, 0.8174, 0.6624], ["Mg", 0.3808, 0.085, 0.7678], ["O", 0.3877, 0.3239, 0.5587], ["O", 0.6111, 0.9694, 0.24], ["O", 0.9763, 0.3201, 0.3678], ["O", 0.6723, 0.1914, 0.667], ["Mg", 0.5757, 0.5954, 0.6472], ["O", 0.9263, 0.0889, 0.601], ["Si", 0.3765, 0.1682, 0.5684], ["O", 0.1152, 0.7029, 0.4904], ["O", 0.2373, 0.0926, 0.603], ["Si", 0.1261, 0.3961, 0.3992], ["O", 0.9411, 0.6876, 0.5666], ["O", 0.1368, 0.424, 0.8924], ["Si", 0.0341, 0.2771, 0.8598], ["O", 0.8902, 0.2045, 0.459], ["O", 0.8427, 0.5375, 0.7907], ["Si", 0.0105, 0.8917, 0.7738], ["O", 0.6554, 0.1773, 0.4951], ["O", 0.9907, 0.6073, 0.4028], ["Mg", 0.7237, 0.2195, 0.8194], ["O", 0.2831, 0.5714, 0.7245], ["O", 0.8023, 0.8317, 0.5648], ["O", 0.8191, 0.7144, 0.6451], ["N", 0.639, 0.8718, 0.8073], ["N", 0.9884, 0.5099, 0.24], ["Si", 0.9551, 0.6446, 0.5111], ["Si", 0.7655, 0.1818, 0.7105], ["Mg", 0.4684, 0.5763, 0.7438], ["N", 0.4324, 0.175, 0.432], ["O", 0.0752, 0.7815, 0.2167], ["Mg", 0.0678, 0.9446, 0.2381], ["O", 0.0457, 0.5859, 0.8536], ["Si", 0.8768, 0.8348, 0.4446], ["Mg", 0.884, 0.411, 0.4372], ["O", 0.8949, 0.7313, 0.4801], ["O", 0.423, 0.6345, 0.6207], ["O", 0.9045, 0.2002, 0.6826], ["O", 0.0738, 0.3765, 0.8091], ["O", 0.8692, 0.2988, 0.5931], ["Si", 0.7808, 0.9643, 0.5768], ["O", 0.9676, 0.2622, 0.1965], ["Si", 0.2714, 0.6784, 0.7615], ["Mg", 0.1487, 0.2016, 0.5814], ["Mg", 0.3801, 0.8596, 0.2901], ["O", 0.4926, 0.0686, 0.294], ["O", 0.6781, 0.0162, 0.7312], ["O", 0.4073, 0.8316, 0.7491], ["N", 0.7658, 0.8091, 0.8787], ["O", 0.3349, 0.0767, 0.5176], ["Si", 0.9335, 0.7098, 0.6827], ["O", 0.0333, 0.8886, 0.307], ["Si", 0.8019, 0.6914, 0.5856], ["Mg", 0.1708, 0.1745, 0.7897], ["O", 0.2841, 0.7223, 0.2274], ["O", 0.4375, 0.8308, 0.5261], ["H", 0.2582, 0.239, 0.216], ["H", 0.904, 0.52, 0.2304], ["H", 0.3027, 0.7392, 0.1927], ["H", 0.61, 0.9839, 0.2051], ["H", 0.807, 0.7505, 0.8909], ["H", 0.8197, 0.1753, 0.902], ["H", 0.6176, 0.8365, 0.9173], ["H", 0.5256, 0.4935, 0.8272]]}, "definitions": "The barrier for holes is the channel's valence edge less the insulator's, and that for electrons is the insulator's conduction edge less the channel's. By our own rule, the glass's valence edge passes over one filled level for every 20 anions, which in oxides usually puts it 0.2 to 0.7 eV under the highest, and with nitrogen can put it further. Its conduction edge passes over up to as many empty levels that are spread over fewer than ten atoms.", "run_times": ["r²SCAN and HSE06 on the channel in our DFT code, 2 runs (3 to 12 atoms): 8 to 30 s each on 16 vCPUs (AMD EPYC, Intel Xeon).", "melt, quench and vibrations of the glass with PET-MAD, 6 runs (123 atoms): 1,501 to 3,233 s each on 4 vCPUs (AMD EPYC, Intel Xeon).", "r²SCAN relaxation of the glass in our DFT code, 6 runs (123 atoms): 155 to 397 s each on 16 vCPUs (AMD EPYC).", "levels of the glass in our DFT code, once with HSE06 and twice with dielectric-dependent PBE0, 6 runs (123 atoms): 202 to 464 s each on 16 vCPUs (AMD EPYC, Intel Xeon).", "melt and quench of the film with PET-MAD, 16 runs (147 atoms): 1,793 to 3,289 s each on 4 vCPUs (AMD EPYC).", "relaxation of the sheet on the film with PET-MAD and D3, 16 runs (183 atoms): 281 to 865 s each on 4 vCPUs (AMD EPYC, Intel Xeon).", "r²SCAN+rVV10 relaxation of the stack in our DFT code, 16 runs (183 atoms): 48 to 114 s each on 16 vCPUs (AMD EPYC)."]}